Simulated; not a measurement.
{"step": "CCCH2CH(O)O* → CCCH2CHO* + O*", "face": "W(110)", "about": "Part of a network of reactions for the thermal atomic layer deposition of W on itself. The slab was cut from the crystal at rev-vdW-DF2's lattice (a = 3.172 Å), and is 6.7 Å thick, with its lowest 50% of atoms held. In rev-vdW-DF2's tests of this slab with Cl, CO and an adatom, a finer k-mesh than the energies' moved an energy of adsorption by up to 0.04 eV (2.1%), a wider cell (where the site was the same) by 0.010 eV (0.5%), and more held layers by 0.02 eV (0.8%), where the percentages are of those energies' mean size.", "method": "Plane-wave PAW DFT in our DFT code. rev-vdW-DF2 made the structures and vibrations, from starts that learned potentials proposed, and r²SCAN+rVV10, optB88-vdW and RPBE are single points on those structures. optB88-vdW is close kin to rev-vdW-DF2, so their agreement shows little, and RPBE has no dispersion, so it binds large fragments too weakly. A star marks what is adsorbed. Each fragment is alone in its cell on a clean face, where a film that grows is crowded and rough. Energies are electronic, with no zero-point energy unless they say so. The slab is W64, with its lowest 32 atoms held, in a cell of 1.14 nm² by 25 Å, with a dipole correction. Its k-mesh is 3×3 for structures and 3×3 for energies, which are extrapolated from a Gaussian smearing of 0.2 eV. Each energy had a search for lower electronic states. rev-vdW-DF2's also tested for a magnet, and the other methods have spin only where it found one. Wavenumbers are with the slab held still, so by the reduced mass the stretch of a bond to one of its atoms is too low, by up to about half where that atom is much the lighter. Reactants and products are each at their lowest found, and apart, from runs that aren't among those timed here. Atoms count as bonded within 1.22 times the sum of their covalent radii plus 0.1 Å, and hollows of different stacking aren't told apart.", "search": "The learned potential PET-MAD began 18 scans and 40 guesses with the bonds half made, and refined the lowest, which it also tried at 24 other places. Another learned potential climbed from 32 copies of the lowest tops. DFT tried 4 of the lowest paths, and a lower one may exist. Moves between sites and conformers are taken to be faster than the step. One calculator jumped between all these structures, which is the likely cause of any warning on its trajectory's energy.", "known_errors": ["Against 15 barriers of small molecules on Ru, Rh, Ir and NiAl, derived from measurements (three are those of functionals that match molecular beams, one of them RPBE), the mean absolute error was 0.41 eV (46% of the mean size) in rev-vdW-DF2, 0.50 (55%) in r²SCAN+rVV10, 0.35 (39%) in optB88-vdW and 0.16 (18%) in RPBE. On average rev-vdW-DF2 put the 7 from the gas 0.56 eV (77%) too low, the 5 splittings on the surface 0.29 eV (31%) too low and the 3 recombinations 0.28 eV (22%) too high. In rev-vdW-DF2, 29 differences between them of over 0.2 eV (0.87 on average) were 58% off, and 86% had the right sign. So rev-vdW-DF2 missed our pass mark (0.2 eV and 25%, with differences under 50% off and 85% right in sign). RPBE met it. Trends between faces are barely tested. No measured case had a halogen, a precursor or a large ligand, or was on Mo or a silicide.", "A random 162 steps were searched again on PET-MAD alone, about three times as hard and from another seed. In rev-vdW-DF2 its top was over 0.1 eV lower (about 14% of a typical barrier) in 24, and that much higher in 11. Only 10 of the lower ones were converged saddles that lead to the products, and those were at most 0.5 eV lower.", "As a test of the program alone, VASP made r²SCAN+rVV10 single points on the same structures for 1099 steps of smaller fragments without spin. Its barriers differed from our DFT code's by a mean 0.004 eV (0.6% of their mean size), and by at most 0.03."], "outcome": "The top is a saddle that was converged on DFT's forces, with a negative curvature along its mode. DFT relaxations from its two sides gave the structures before and after it. Those could stop at 0.05 eV/Å, so either may be a shelf and no true minimum.", "top_above_the_reactants_eV": {"rev-vdW-DF2": 0.52, "r²SCAN+rVV10": 0.59, "optB88-vdW": 0.5, "RPBE": 0.52, "range": "0.09 eV, 17% of their mean size (0.09 eV without RPBE)"}, "reaction_energy_eV": {"rev-vdW-DF2": -0.81, "r²SCAN+rVV10": -0.93, "optB88-vdW": -0.77, "RPBE": -0.71, "range": "0.22 eV, 27% of their mean size (0.16 eV without RPBE)", "signs": "agree"}, "rates": {"about": "By transition-state theory, at kT/h over the highest in free energy of the top and the two sides, with no tunnelling, diffusion or count of equivalent paths. Where two fragments meet, a constant is per site, and is to be multiplied by both coverages. The adsorbate's atoms vibrate harmonically on a rigid slab, with imaginary modes and those under 50 cm⁻¹ raised to that, which understates the entropy of what is loosely bound.", "°C": [200, 300, 400], "forward": {"rev-vdW-DF2_zero_point_change_to_the_top_eV": -0.08, "rev-vdW-DF2_prefactor_over_the_top_at_300_°C_per_s": "1.8e+13", "log10_rate_constant_per_s": {"rev-vdW-DF2": [8.4, 9.3, 10.0], "r²SCAN+rVV10": [7.7, 8.8, 9.5], "optB88-vdW": [8.7, 9.5, 10.2], "RPBE": [8.4, 9.3, 10.0], "range": [1.0, 0.7, 0.7], "range_without_RPBE": [1.0, 0.7, 0.7]}}, "backward": {"rev-vdW-DF2_zero_point_change_to_the_top_eV": 0.01, "rev-vdW-DF2_prefactor_over_the_top_at_300_°C_per_s": "8.0e+12", "log10_rate_constant_per_s": {"rev-vdW-DF2": [-1.4, 1.2, 2.9], "r²SCAN+rVV10": [-3.4, -0.5, 1.5], "optB88-vdW": [-0.8, 1.6, 3.3], "RPBE": [-0.3, 2.0, 3.7], "range": [3.1, 2.5, 2.2], "range_without_RPBE": [2.6, 2.1, 1.8]}}}, "in_rev-vdW-DF2": {"apart": {"CCCH2CH(O)O*": "C to 3 W (×2); O to 1 W; O to 2 W", "CCCH2CHO*": "C to 3 W (×2); C to 1 W; O to 3 W", "O*": "O to 3 W"}, "along_the_path": {"before": {"eV_against_the_top_on_the_structures_mesh": -0.52, "parting_C6–O9_Å": 1.45, "bonded": "C to 3 W (×2); O to 1 W; O to 2 W"}, "top": {"eV_against_the_top_on_the_structures_mesh": 0.0, "parting_C6–O9_Å": 1.98, "bonded": "C to 3 W (×2); O to 1 W; O to 2 W"}, "after": {"eV_against_the_top_on_the_structures_mesh": -0.43, "parting_C6–O9_Å": 3.24, "bonded": "C to 3 W (×2); O to 1 W; O to 3 W"}}, "at_the_top": {"bonds_to_the_slab_Å": {"C1–W(s)": [2.02, 2.18, 2.2], "C2–W(s)": [2.2, 2.27, 2.4], "O8–W(s)": [2.04], "O9–W(s)": [2.05, 2.06]}, "own_bonds_Å": {"C1–C2": 1.42, "C2–C3": 1.53, "C3–H4": 1.11, "C3–H5": 1.1, "C3–C6": 1.51, "C6–H7": 1.1, "C6–O8": 1.29}, "bader_charge_e": -2.62, "bader_charges_e": {"C1": -0.9, "C2": -0.56, "C3": 0.05, "H4": 0.05, "H5": 0.04, "C6": 0.84, "H7": 0.07, "O8": -1.18, "O9": -1.05}, "work_function_eV": {"clean": 5.02, "with_it": 4.41}, "d_band_centre_of_the_bonded_atoms_when_clean_eV": 0.0, "largest_move_of_a_slab_atom_Å": 0.18, "wavenumbers_cm-1": "329i 129 153 244 322 359 375 403 414 434 468 471 610 701 827 856 944 984 1136 1231 1250 1289 1365 1389 2908 2973 2991", "structure_Å": "C1 0.00 0.00 1.33; C2 1.08 -0.89 1.56; C3 1.45 -1.54 2.89; H4 0.57 -1.50 3.57; H5 2.27 -1.01 3.38; C6 1.84 -2.99 2.75; H7 2.47 -3.42 3.54; O8 1.09 -3.83 2.11; O9 3.32 -2.74 1.45; W(s) -1.28 0.96 0.10; W(s) -0.35 -1.67 -0.03; W(s) 1.53 0.93 0.06; W(s) 2.45 -1.59 -0.01; W(s) 0.58 -4.25 0.18; W(s) 3.41 -4.23 0.04"}}, "run_times": ["a search for a fragment's poses with the learned potential PET-MAD (73 atoms): 524 s on 16 vCPUs (Intel Xeon).", "a search for a step's saddles with the learned potential PET-MAD (73 atoms): 315 s on 16 vCPUs (Intel Xeon).", "rev-vdW-DF2 search for a saddle and its ends in our DFT code, with the learned potential PET-MAD choosing the steps, 2 runs (73 atoms): 694 to 1,392 s each on 16 vCPUs (AMD EPYC, Intel Xeon).", "rev-vdW-DF2 relaxation of a slab in our DFT code (64 atoms): 78 s on 16 vCPUs (Intel Xeon).", "rev-vdW-DF2 single point on a slab in our DFT code, with a search for lower electronic states, 3 runs (64 to 73 atoms): 122 to 322 s each on 16 vCPUs (AMD EPYC, Intel Xeon).", "r²SCAN+rVV10 single point on a slab in our DFT code, with a search for lower electronic states, 2 runs (64 to 73 atoms): 151 to 531 s each on 16 vCPUs (AMD EPYC, Intel Xeon).", "optB88-vdW single point on a slab in our DFT code, with a search for lower electronic states, 2 runs (64 to 73 atoms): 45 to 64 s each on 16 vCPUs (AMD EPYC).", "RPBE single point on a slab in our DFT code, with a search for lower electronic states, 2 runs (64 to 73 atoms): 29 to 185 s each on 16 vCPUs (AMD EPYC, Intel Xeon).", "searches for saddles and their ends with a learned potential, and not DFT (73 atoms): 21 s on one shared H100.", "rev-vdW-DF2 force constants of an adsorbate by finite differences in our DFT code, 2 runs (73 atoms): 1,040 to 1,164 s each on 16 vCPUs (AMD EPYC)."]}